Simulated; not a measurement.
{"formula": "MnCu5Zn6", "space_group": "Immm", "property": "relaxed structure and formation energy", "method": {"name": "r²SCAN", "program": "dft", "known_error": "On magnetic metals in our tests, it missed measured formation enthalpies by 0.08 eV per atom and volumes by 2% on average. Its competing phases and elements may have used any of our builds. Put on one zero, their energies agreed within 0.13 meV per atom in nine of ten, but about one magnetic run in fifty ended in another state."}, "notes": ["A learned potential took the relaxation's first steps, and DFT finished it. No distortion of lower symmetry was looked for, except any that an order of spins or orbitals brings, so the crystal may be unstable against one.", "The hull is built from a list of measured and predicted phases of these elements, in the same method. Most of those were relaxed by a learned potential and then loosely by DFT, which in a few left the potential's cell as it was.", "In our tests the cohesive energies of 22 transition metals missed by 0.4 eV per atom on average, and a compound carries its elements' errors in proportion.", "The states at the Fermi level are averaged over about 0.1 eV.", "A label such as Cu1 counts that element's sites, in the structure's order.", "The formation energy is relative to antiferromagnetic δ-Mn (lower in r²SCAN than its usual form), fcc Cu and hcp Zn.", "Our list of phases has no other structure of this formula, so none was compared.", "r²SCAN can give a metal moments that are too large, or that the real one lacks, and can choose the wrong order."], "values": {"formation_energy_eV_per_atom": -0.09, "energy_above_hull_meV_per_atom": 30, "cohesive_energy_eV_per_atom": 2.72, "band_gap_eV": 0.0, "states_at_fermi_level_per_eV_per_atom": 0.29, "unenhanced_sommerfeld_coefficient_mJ_per_K2_per_mol_of_atoms": 0.68, "density_g_per_cm3": 8.3, "volume_Å3_per_atom": 12.76, "magnetic_order": "ferromagnetic", "kind_of_order_is_decided_in_this_method": true, "net_moment_μB_per_formula_unit": 3.9, "dimensions_of_bonding": 3, "is_polar": false, "nearest_neighbours_Å": {"Cu–Zn": 2.53, "Mn–Zn": 2.64}, "neighbours": {"Mn": "8 Zn (4 at 2.64 and 4 at 2.66 Å) and 4 Cu at 2.67 Å [cuboctahedron]", "Cu1": "8 Zn (4 at 2.53 and 4 at 2.55 Å) and 4 Cu at 2.77 Å [cuboctahedron]", "Cu2": "8 Zn (6 at 2.55 and 2 at 2.59 Å) and 4 Cu (2 at 2.68 and 2 at 2.77 Å) [cuboctahedron]", "Cu3": "8 Zn (2 at 2.56, 2 at 2.61 and 4 at 2.64 Å), 2 Mn at 2.67 Å and 2 Cu at 2.68 Å [cuboctahedron]", "Zn1": "6 Cu (2 at 2.53, 2 at 2.59 and 2 at 2.61 Å), 2 Mn at 2.66 Å and 4 Zn at 2.72 Å [cuboctahedron]", "Zn2": "7 Cu (4 at 2.55, 1 at 2.56 and 2 at 2.64 Å), 1 Mn at 2.64 Å and 4 Zn (2 at 2.69 and 2 at 2.72 Å) [cuboctahedron]"}, "shortest_distances_of_other_pairs_Å": {"Mn–Mn": 3.85}, "lowest_mixture_of_other_formulas": [{"formula": "Cu5Zn8", "space_group": "I-43m", "share_of_atoms": 0.77, "formation_energy_eV_per_atom": -0.126, "structure_is_from": "the Materials Project"}, {"formula": "Mn2Cu", "space_group": "I4/mmm", "share_of_atoms": 0.125, "formation_energy_eV_per_atom": -0.118, "structure_is_from": "our own calculations"}, {"formula": "Cu3Zn", "space_group": "Pm-3m", "share_of_atoms": 0.105, "formation_energy_eV_per_atom": -0.076, "structure_is_by_analogy": true}], "energy_above_that_mixture_meV_per_atom": 30}, "structure": {"cell": {"a": 3.846, "b": 6.964, "c": 11.431}, "sites": [["Mn", "2a", 0, 0, 0], ["Cu", "2d", 0.5, 0, 0.5], ["Cu", "4i", 0, 0, 0.3253], ["Cu", "4j", 0.5, 0, 0.1626], ["Zn", "4h", 0, 0.2362, 0.5], ["Zn", "8l", 0, 0.2595, 0.1681]], "relaxed_in": "r²SCAN", "before_relaxation": {"source": "a calculated one from the Alexandria database", "space_group": "Immm", "cell": {"a": 3.806, "b": 7.289, "c": 11.454}, "sites": [["Mn", "2a", 0, 0, 0], ["Cu", "2d", 0.5, 0, 0.5], ["Cu", "4i", 0, 0, 0.3279], ["Cu", "4j", 0.5, 0, 0.1653], ["Zn", "4h", 0, 0.243, 0.5], ["Zn", "8l", 0, 0.255, 0.1666]]}}, "run_times": {"relaxation_and_ground_state": ["The learned potential PET-OMat, first guess at the structure, which DFT may not use (12 atoms): 9 s on 4 vCPUs (AMD EPYC).", "r²SCAN single point, 2 runs (12 atoms, spin-polarised): 13 s (72 k-points) and 16 s (189 k-points, light settings) on 4 vCPUs (AMD EPYC).", "r²SCAN single point, 12 runs (spin-polarised): from 8 s (12 atoms, 324 k-points, light settings) to 48 s (48 atoms, 72 k-points, light settings) on 16 vCPUs (AMD EPYC), summing to 4.4 min.", "r²SCAN relaxation, 5 runs (spin-polarised): from 20 s (12 atoms, 288 k-points, 7 steps) to 2.2 min (24 atoms, 135 k-points, 25 steps) on 16 vCPUs (AMD EPYC), summing to 5.5 min.", "r²SCAN single point with band energies (12 atoms, 768 k-points, bands at 233 k-points, spin-polarised): 36 s on 16 vCPUs (AMD EPYC).", "Together these used 2.8 vCPU-hours."]}}